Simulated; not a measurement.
{"formula": "KNaMnSe3", "space_group": "P-1", "property": "orbital make-up of the electronic states", "method": {"name": "r²SCAN+rVV10, with Löwdin's projections of the states", "program": "our DFT code", "known_error": "In our tests on 61 crystals, our DFT code and VASP agreed within 0.05 eV on a centre and 1 point on a share nine times in ten, but another choice of orbitals often changes a share by 10 to 60% of itself, and typically moves a centre by 0.1 eV, or by 0.3 for an early metal's d and 0.7 for a metal's p."}, "notes": ["Our DFT code projects the states on free atoms' orbitals, made orthogonal by Löwdin's method, and our own script averages over energy, so counts and shares are approximate.", "A shell's centre is the mean energy of the middle 80% of its filled states, over all its element's atoms, and its marks are the means around their 10% and 90% points. Its count includes its share of the bonds, so a formally empty shell has one too.", "Energies are from the Fermi level, and states are counted down to −12 eV, or −17 for K 3p and Se 4p. A shell may have gaps between its marks, so its centre is a mean and needn't be a level. Weight in a distant band can pull a mark far out, and the centre too.", "Densities of states are of both spins, and are converged to about 5%, except beside narrow peaks and in dips. Those at the Fermi level are averaged over about 0.1 eV, so beside a steep edge they take in its tail.", "The empty d shell of K isn't projected on, though those of Ca, Sr and Ba are. So the other atoms' figures take in part of that weight, and can read up to about a fifth higher than they would beside one of those three.", "The rest of the states lies in shells that aren't named, such as most elements' outer s, or in no orbital, as between the atoms. Most metals' empty p shells aren't projected on, so their neighbours' counts and shares take in part of that weight.", "These states are calculated without spin–orbit coupling, which would split Se 4p.", "The remaining notes are on the crystal's structure and ground state.", "Without a U, r²SCAN+rVV10 can turn an insulating sulfide or selenide with moments into a metal, as r²SCAN did GaV₄S₈ in our tests, though most such metals had no gap in HSE06 either.", "r²SCAN+rVV10 can give a metal moments that are too large, or that the real one lacks, and can choose the wrong order."], "values": {"filled_shells": {"K 3p": {"electrons_per_atom": 6.0, "centre_eV": -13.65, "lower_mark_eV": -13.8, "upper_mark_eV": -13.4}, "Mn 3d": {"electrons_per_atom": 5.4, "centre_eV": -3.11, "lower_mark_eV": -4.3, "upper_mark_eV": -1.3}, "Se 4p": {"electrons_per_atom": 4.8, "centre_eV": -2.23, "lower_mark_eV": -4.1, "upper_mark_eV": -0.6}}, "states_at_the_fermi_level_per_eV_per_atom": 0.22, "mean_states_per_eV_per_atom_in_ranges_from_the_fermi_level": {"−1.5 to 0 eV": 0.68, "−0.3 to 0 eV": 0.32, "0 to 0.3 eV": 0.27, "0 to 1.5 eV": 0.19}, "shares_at_the_fermi_level_percent": {"Se 4p": 78, "Mn 3d": 17, "the rest": 5}, "states_at_the_fermi_level_per_eV_per_atom_of_its_element": {"Mn 3d": 0.23, "Se 4p": 0.34}}, "structure": {"cell": {"a": 6.497, "b": 6.835, "c": 7.666, "alpha": 70.32, "beta": 80.93, "gamma": 74.46}, "sites": [["K", "2i", 0.2245, 0.1905, 0.0332], ["Na", "2i", 0.3225, 0.5243, 0.3077], ["Mn", "2i", 0.2561, 0.939, 0.5992], ["Se", "2i", 0.0113, 0.7489, 0.5477], ["Se", "2i", 0.3032, 0.7041, 0.9133], ["Se", "2i", 0.472, 0.1728, 0.6289]], "relaxed_in": "r²SCAN+rVV10", "starting_structure": "a calculated one, made by putting other elements into a structure from the Materials Project or the Crystallography Open Database and relaxing it with the learned potential PET-OMat"}, "ground_state": {"method": "r²SCAN+rVV10", "program": "our DFT code", "energy_above_hull_meV_per_atom": 74, "magnetic_order": "ferromagnetic"}, "notes_on_the_results": {"notes": ["Within 1.5 eV of the Fermi level the density of states, per eV and atom and averaged over about 0.1 eV, is highest (0.88) at −1.20 eV. Within 1.5 eV of the Fermi level it is lowest (0.054) at +0.75 eV.", "The remaining notes are on the crystal's structure and ground state.", "The crystal's relaxation began in space group C2/c with 12 atoms in the primitive cell, and didn't keep that symmetry."]}, "run_times": {"this_property": ["Our DFT code, r²SCAN+rVV10 single point with density of states (24 atoms, 90 k-points, 528-point k-mesh for the density of states, spin-polarised): 13 min on 16 vCPUs (Intel Xeon)."]}}